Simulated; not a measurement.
{"formula": "Mg14ZnFeO16", "space_group": "Pmmm", "property": "effective masses", "method": {"name": "r²SCAN+U without spin–orbit coupling or phonons, as the bare bands' conductivity masses, averaged over each edge's carriers at 300 K", "program": "The DFT code and BoltzTraP2 26.3.1"}, "notes": ["A carrier's mass is the harmonic mean over directions.", "The distance to the next band is the least at one k-point, among the states within 0.1 eV of the edge.", "The moments are held in their order, which a real crystal may have lost at 300 K. Another order, even of nearly the same energy, can halve or double a heavy mass.", "Values are capped at 50 mₑ. A heavier mass is only rough, and the interpolation's noise can make it far too light.", "The calculated cell is nearly 32 copies of a smaller one. That folds the bands, so the next band can be the same one, brought from another wavevector.", "These masses can depend strongly on the U, and with the same U two codes differed by a quarter in one of our tests. Real carriers in such a crystal may hop as small polarons, which are left out.", "The remaining notes are on the crystal's structure and ground state.", "In our tests on oxides, the gap in r²SCAN with a U missed measured ones by 0.5 eV on average, and was about as often too wide as too narrow.", "r²SCAN+U can choose the wrong magnetic order, or give one to a crystal that really has none."], "caution": "Some of these results are doubtful; see the notes after them.", "structure": {"cell": {"a": 4.205, "b": 8.451, "c": 8.458}, "sites": [["Mg", "1a", 0, 0, 0], ["Mg", "1e", 0, 0.5, 0], ["Mg", "2o", 0.5, 0.2495, 0], ["Mg", "2p", 0.5, 0.2471, 0.5], ["Mg", "2s", 0.5, 0, 0.2496], ["Mg", "2t", 0.5, 0.5, 0.2474], ["Mg", "4u", 0, 0.2499, 0.25], ["Zn", "1c", 0, 0, 0.5], ["Fe", "1g", 0, 0.5, 0.5], ["O", "1b", 0.5, 0, 0], ["O", "1d", 0.5, 0, 0.5], ["O", "1f", 0.5, 0.5, 0], ["O", "1h", 0.5, 0.5, 0.5], ["O", "2m", 0, 0.2496, 0], ["O", "2n", 0, 0.2462, 0.5], ["O", "2q", 0, 0, 0.2456], ["O", "2r", 0, 0.5, 0.2438], ["O", "4v", 0.5, 0.2503, 0.251]], "relaxed_in": "r²SCAN+U (U = 2.5 eV on Fe)", "starting_structure": "a calculated one from the Materials Project"}, "values": {"electron_mass_mₑ": 0.41, "electron_masses_by_direction_mₑ": {"along b": 0.4, "along a": 0.41, "along c": 0.43}, "electron_density_of_states_mass_mₑ": 0.39, "effective_density_of_conduction_states_at_300_K_per_cm3": 6.2e+18, "distance_to_the_next_conduction_band_of_its_spin_eV": 0.15, "hole_mass_mₑ": "over 50", "hole_masses_by_direction_mₑ": {"along b": "over 50", "along c": "over 50", "along a": "over 50"}, "hole_density_of_states_mass_mₑ": 18, "effective_density_of_valence_states_at_300_K_per_cm3": 2e+21, "distance_to_the_next_valence_band_of_its_spin_eV": 0.59}, "ground_state": {"method": "r²SCAN+U", "program": "dft", "energy_above_hull_meV_per_atom": 10, "magnetic_order": "antiferromagnetic"}, "notes_on_the_results": {"notes": ["Holes: 77 mₑ along b, 200 along c and 35000 along a, with a harmonic mean of 170. Their density-of-states mass, with all bands and valleys, is 18.3 mₑ. At the edge's own wavevector, the next band of its spin lies 0.63 eV lower. Among the states within 0.1 eV of the edge, that vertical distance falls to about 0.59 eV.", "The remaining notes are on the crystal's structure and ground state.", "The lowest calculated mixture of competing phases rests on the fitted energy of Fe, with which that metal's compounds are usually off by 0.1 eV for each of its atoms, and seldom by over 0.3. Alloys and other metal-rich compounds of Fe are left out in r²SCAN+U, and one of them might lower the mixture.", "The electrons with a U may settle in several states, and the search for others didn't end, so a lower one may have been missed."], "on_the_method": {"known_error": "We have no test on magnets or on bands as narrow as its holes', whose masses depend strongly on the functional and the U, and whose real carriers often hop as small polarons."}}, "run_times": {"this_property": ["r²SCAN+U single point with band energies, 6 runs (64 atoms, 96 k-points, spin-polarised): from 91 s (bands at 26 k-points) to 11 min (bands at 320 k-points) on 16 vCPUs, summing to 27 min.", "BoltzTraP2, band interpolation and Boltzmann transport (64 atoms, 8 bands, 308 irreducible k-points): 6 s on 4 vCPUs (AMD EPYC).", "Together these used 7.2 vCPU-hours."]}}